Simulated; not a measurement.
{"formula": "WCrIr2", "space_group": "I4/mmm", "property": "plasma frequency and Fermi velocity", "method": {"name": "r²SCAN", "program": "The DFT code and BoltzTraP2 26.3.1", "known_error": "In our tests on 28 metals, its plasma frequencies missed the measured ones by 13% in the median and were mostly too high, most of all in the magnets Fe and FeSn, at 1.7 and 2.6 times the measured."}, "notes": ["BoltzTraP2 interpolated the bands from 440 irreducible k-points. The sums over the Fermi surface are at 300 K, without spin–orbit coupling. The plasma frequency is Drude's, unscreened. All electrons are taken to have one mean free path λ, which isn't calculated. Correlations that make electrons heavier are left out.", "These are the figures of the magnetic order that is given, and can change much with that order.", "The remaining notes are on the crystal's structure and ground state.", "r²SCAN puts the magnetic metals Cr, Fe and Co too low in energy beside many of their compounds, so one that has been made can seem unstable, most of all where that element is among its competing phases.", "r²SCAN can give a metal moments that are too large, or that the real one lacks, and can choose the wrong order."], "structure": {"cell": {"a": 3.87, "c": 7.573}, "sites": [["W", "2a", 0, 0, 0], ["Cr", "2b", 0, 0, 0.5], ["Ir", "4d", 0, 0.5, 0.25]], "relaxed_in": "r²SCAN", "starting_structure": "a calculated one from the Alexandria database"}, "values": {"plasma_frequency_eV": 5.2, "rms_fermi_velocity_1e5_m_per_s": 4.94, "resistivity_times_mean_free_path_1e-16_ohm_m2": 9.82, "lowest_plasma_frequency_eV": 4.55, "highest_plasma_frequency_eV": 5.5, "resistivity_times_mean_free_path_along_best_axis_1e-16_ohm_m2": 8.77, "resistivity_times_mean_free_path_along_worst_axis_1e-16_ohm_m2": 12.9}, "ground_state": {"method": "r²SCAN", "program": "dft", "energy_above_hull_meV_per_atom": 34, "magnetic_order": "antiferromagnetic"}, "notes_on_the_results": {"notes": ["The plasma frequency is 5.50 eV in the ab plane and 4.55 along c, with a root mean square of 5.20. On their own k-mesh, these sums have 0.60 states per eV and atom at the Fermi level.", "The resistivity times λ is 8.77 × 10⁻¹⁶ Ω m² in the ab plane and 12.9 along c, with a harmonic mean of 9.82."]}, "run_times": {"this_property": ["r²SCAN single point with band energies, 5 runs (8 atoms, 810 k-points, spin-polarised): from 21 s (bands at 75 k-points) to 40 s (bands at 320 k-points) on 16 vCPUs (Intel Xeon), summing to 2.5 min.", "BoltzTraP2, band interpolation and Boltzmann transport, 3 runs (8 atoms, 20 bands): from 13 s (75 irreducible k-points) to 23 s (440 irreducible k-points) on 4 vCPUs (AMD EPYC), summing to 54 s.", "Together these used 43 vCPU-minutes."]}}